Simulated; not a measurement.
{"formula": "(NH4)2TiF6", "space_group": "P-3m1", "property": "orbital make-up of the electronic states", "method": {"name": "r²SCAN+rVV10, with Löwdin's projections of the states", "program": "our DFT code", "known_error": "In our tests on 61 crystals, our DFT code and VASP agreed within 0.05 eV on a centre and 1 point on a share nine times in ten, but another choice of orbitals often changes a share by 10 to 60% of itself, and typically moves a centre by 0.1 eV, or by 0.3 for an early metal's d and 0.7 for a metal's p."}, "notes": ["Our DFT code projects the states on free atoms' orbitals, made orthogonal by Löwdin's method, and our own script averages over energy, so counts and shares are approximate.", "A shell's centre is the mean energy of the middle 80% of its filled states, over all its element's atoms, and its marks are the means around their 10% and 90% points. Its count includes its share of the bonds, so a formally empty shell has one too.", "What a shell has below the lowest energy that is counted, as in the 2s bands of N, O and F, is left out, so its count can be short.", "Energies are from the valence-band top, and states are counted down to −12 eV. A shell may have gaps between its marks, so its centre is a mean and needn't be a level. Weight in a distant band can pull a mark far out, and the centre too.", "The shares of the highest filled and the lowest empty state are means over any states that are degenerate with them. Those within 0.3 eV can differ, since a flatter band nearby can outweigh that state.", "The rest of the states lies in shells that aren't named, such as most elements' outer s, or in no orbital, as between the atoms. Most metals' empty p shells aren't projected on, so their neighbours' counts and shares take in part of that weight.", "The remaining notes are on the crystal's structure and ground state.", "In a crystal of molecules, the gap in r²SCAN+rVV10 was typically 35 to 45% narrower than by G₀W₀ in our tests."], "structure": {"cell": {"a": 5.857, "c": 4.62}, "sites": [["N", "2d", "1/3", "2/3", 0.3023], ["H", "2d", "1/3", "2/3", 0.0811], ["H", "6i", 0.2388, 0.7612, 0.3791], ["Ti", "1a", 0, 0, 0], ["F", "6i", 0.1521, 0.8479, 0.7704]], "relaxed_in": "r²SCAN+rVV10", "starting_structure": "a measured one from the Crystallography Open Database"}, "values": {"filled_shells": {"N 2p": {"electrons_per_atom": 4.2, "centre_eV": -5.18, "lower_mark_eV": -5.4, "upper_mark_eV": -3.5}, "H 1s": {"electrons_per_atom": 0.4, "centre_eV": -5.2, "lower_mark_eV": -5.4, "upper_mark_eV": -4.7}, "Ti 3d": {"electrons_per_atom": 1.7, "centre_eV": -2.29, "lower_mark_eV": -2.8, "upper_mark_eV": -1.8}, "F 2p": {"electrons_per_atom": 5.6, "centre_eV": -1.13, "lower_mark_eV": -2.5, "upper_mark_eV": -0.1}}, "shares_within_0.3_eV_of_the_valence_band_top_percent": {"F 2p": 99, "N 2p": 1}, "shares_within_0.3_eV_of_the_conduction_band_bottom_percent": {"Ti 3d": 82, "F 2p": 15, "H 1s": 1, "the rest": 2}, "shares_of_the_highest_filled_state_percent": {"F 2p": 100}, "shares_of_the_lowest_empty_state_percent": {"Ti 3d": 81, "F 2p": 14, "H 1s": 1, "N 2p": 1, "the rest": 3}}, "ground_state": {"method": "r²SCAN+rVV10", "program": "our DFT code", "energy_above_hull_meV_per_atom": 0, "magnetic_order": "none"}, "run_times": {"this_property": ["Our DFT code, r²SCAN+rVV10 single point with density of states (17 atoms, 150 k-points, 1,452-point k-mesh for the density of states): 10 s on 16 vCPUs (AMD EPYC)."]}}